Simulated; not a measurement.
{"formula": "MgCdTe2", "space_group": "P-4m2", "property": "refractive index and optical absorption", "method": {"name": "r²SCAN+rVV10 by independent particles, moved to HSE06's gap, without excitons, local fields, phonons or spin–orbit coupling", "program": "dft", "known_error": "In our tests on 54 crystals with direct gaps over 1.2 eV, it missed the refractive index measured below the gap by 3% on average, while Abbe numbers were about a quarter too high, and absorption near the edge was often only half the measured."}, "notes": ["The onsets share the error of HSE06's gap. In our tests on 150 semiconductors to which it gave 1 to 4 eV, HSE06 missed the measured gap by 0.3 eV on average, and was up to about 1 eV too narrow in ionic ones.", "The remaining notes are on the crystal's structure and ground state.", "The gap in r²SCAN+rVV10 is typically 20 to 30% too narrow, by our tests.", "With spin–orbit coupling a gap in r²SCAN+rVV10 is usually too narrow, so it needn't be nearer the real one than the gap without."], "caution": "Some of these results are doubtful; see the notes after them.", "values": {"refractive_index_at_long_wavelengths": 2.46, "electronic_permittivity": 6.04, "refractive_index_at_589_nm": 2.69, "refractive_index_at_589_nm_by_polarisation": {"across c": 2.69, "along c": 2.68}, "birefringence_at_long_wavelengths": 0.001, "birefringence_at_589_nm": 0.008, "abbe_number": null, "onset_of_direct_absorption_at_1_per_μm_eV": 2.4, "onset_above_band_gap_eV": 0.04, "onset_of_direct_absorption_at_10_per_μm_eV": 3.33, "direct_absorption_at_589_nm_per_μm": 0, "efficiency_of_an_ideal_solar_cell_0.5_μm_thick_by_direct_absorption_percent": 13.9}, "structure": {"cell": {"a": 4.589, "c": 6.454}, "sites": [["Mg", "1a", 0, 0, 0], ["Cd", "1c", 0.5, 0.5, 0.5], ["Te", "2g", 0, 0.5, 0.2445]], "relaxed_in": "r²SCAN+rVV10", "starting_structure": "a calculated one from the Materials Project"}, "ground_state": {"method": "r²SCAN+rVV10", "program": "dft", "energy_above_hull_meV_per_atom": 3, "magnetic_order": "none"}, "notes_on_the_results": {"notes": ["Every transition is moved up by 0.35 eV, which makes the least direct gap 2.37 eV, as in HSE06. That is also its band gap.", "The transition across r²SCAN+rVV10's least direct gap, at Γ, is allowed: its Kane energy 2|p|²/m is 7.83 eV, as a mean over polarisations (12 across c and 0.00 along c). That is summed over the 2 transitions within about 0.03 eV of the lowest. Another strong transition lies only 0.05 eV higher, and isn't counted.", "The polarisations' onsets lie close together: their spread, from where one reaches 1 per μm to where all do, is 0.05 eV.", "Up to 9 eV, the mean ε₂, smoothed, has peaks of 13 at 5.0 eV, 13 at 5.5 eV and 9.3 at 6.6 eV.", "The mean index rises by 0.2448 from 656 to 486 nm, for an Abbe number of 6.9, which doesn't count, since the crystal absorbs at or near those wavelengths.", "Sunlight (AM1.5G) offers 8.0 mA/cm² above the band gap of 2.37 eV, of which a film 500 nm thick on a mirror, with no reflection at its front, absorbs 7.3. With only the radiative loss of a perfect absorber with that gap, a film's efficiency would be 13.9%.", "Spin–orbit coupling, which is left out, narrows the least direct gap by 0.29 eV, and may move the onsets by as much. The absorption at 589 nm could then be much stronger."]}, "run_times": {"this_property": ["HSE06 single point with band energies (4 atoms, 64 k-points, bands at 1 k-point): 10 s on 16 vCPUs (AMD EPYC).", "r²SCAN+rVV10 single point with independent-particle optics, 2 runs (4 atoms, 108 k-points): 11 s (1 k-point for the optics, 9 empty bands) and 37 s (24 empty bands) on 4 vCPUs (AMD EPYC).", "Together these used 5.9 vCPU-minutes."]}}